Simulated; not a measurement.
{"formula": "ScZrTi2P2", "space_group": "I4mm", "property": "a calculation that gave no result", "of": {"calculation": "magnetocrystalline anisotropy", "settings": {"functional": "r2SCAN", "self-consistent": false}}, "method": {"name": "magnetocrystalline anisotropy, for the crystal as relaxed in r²SCAN", "program": "dft"}, "caution": "The crystal's structure or ground state is in some doubt; see the notes after the results.", "structure": {"cell": {"a": 3.711, "c": 14.422}, "sites": [["Sc", "2a", 0, 0, 0], ["Zr", "2a", 0, 0, 0.3577], ["Ti", "4b", 0, 0.5, 0.1794], ["P", "2a", 0, 0, 0.5496], ["P", "2a", 0, 0, 0.8089]], "relaxed_in": "r²SCAN", "starting_structure": "a calculated one from the Open Quantum Materials Database"}, "ground_state": {"method": "r²SCAN", "program": "dft", "energy_above_hull_meV_per_atom": 8, "magnetic_order": "antiferromagnetic", "kind_of_order_is_decided_in_this_method": false}, "notes_on_the_results": {"notes": ["The anisotropy is not settled, since the spins' response to spin–orbit coupling could not be solved.", "The remaining notes are on the crystal's structure and ground state.", "The magnetic order is undecided, since the lowest states are too close to rank with confidence. Only some starts reach its moments, and DFT often gives such a metal moments that the real one lacks, so this one's may not be real.", "In its magnetic order, a distortion shifts atoms by up to 0.01 Å, which is averaged out in the structure that is given."]}, "run_times": {"this_calculation": ["r²SCAN single point with force-theorem magnetic anisotropy, stopped by an error (12 atoms, 200 k-points, spin-polarised): 98 s on 16 vCPUs (AMD EPYC)."]}}